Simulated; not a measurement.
{"property": "hyperfine couplings of a paramagnetic defect, as ESR and ENDOR would see them", "host": "monoclinic HfO₂", "formula": "HfO2", "defect": "Sn on a site of Hf next to a vacancy of O", "symbol": "Sn_Hf–v_O", "charge": 1, "spin_S": "1/2", "lies_on": "site 2 of O's 2 kinds (3 Hf at a mean 2.08 Å in the crystal)", "method": "Every coupling is calculated by DFT, and not measured, in the plane-wave PAW program VASP 6.6.1 (a patched build), with the tensors as in Szász, Hornos, Marsman and Gali (Phys. Rev. B 88, 075202). Each is under its method's name: the screened hybrid HSE06; DD-PBE0, an unscreened hybrid with a share of 1/ε∞ = 0.22 of exact exchange (with ε∞ from r²SCAN in our DFT code); the meta-GGA r²SCAN; or the GGA PBEsol. With less exact exchange a trapped carrier tends to spread further. The cell has 144 sites, on r²SCAN's lattice from our DFT code, with the Γ point alone, a cutoff of 400 eV and the PAW files Hf_sv, O and Sn_d_GW. The starting structure and the spin came from an earlier search over sites, shapes and spins, in r²SCAN and HSE06 in our DFT code. HSE06 relaxed it at that spin, aiming at forces under 0.05 eV/Å. Each method was then made self-consistent at that one structure and spin, from HSE06's orbitals. The contact term includes VASP's perturbative term for the core's polarisation at O, which VASP finds with a GGA's potential in every method. It leaves out the frozen core's polarisation at Hf and Sn. No quadrupole coupling is given for Hf, as the field gradient there depends too much on the PAW file or on spin–orbit coupling. The calculation is scalar-relativistic, with no spin–orbit coupling, and so has no g shift and no orbital term. It has no vibrations either. Nuclear spins, moments and abundances are from EasySpin's table, after Stone (IAEA INDC(NDS)-0658 and 0650).", "lab_check": "For nuclei other than transition-metal guests' own, the method passed its check against 73 measured couplings of 45 centres: HSE06's median error in a coupling's size was 7%, with 65 within 30%. DD-PBE0's was 7%, r²SCAN's 10% and PBEsol's 19%. HSE06's median error in 16 measured quadrupole couplings' sizes was 8%, and 58 of 71 centres had the point group of their source's model. Signs weren't checked, and many of the measured values were read from abstracts or from others' tables. Another 8 measured centres have no finished calculation.", "known_error": "In tests in HSE06 on a few centres, the largest coupling of the atom with the most spin changed by up to 7% in a cell twice as large (5 centres, in SiC, AlN, Si₃N₄ and HfO₂), by up to 3% with a higher cutoff and finer grids (9 centres), and by under 1% when relaxed further (10). In the first two of those tests, weaker couplings changed by up to 11% and 6%. All of those were at the Γ point. For five more centres in smaller cells of InGaZnO₄, In₂O₃ and ZnO, three of them at a mean-value point, the higher cutoff and finer grids changed none by over 4%. In narrower gaps the spin reaches further, and the errors are larger: for Se⁺ in Si, in PBEsol, 512 sites on a mesh changed the nearest Si's coupling by about 20%, and a weaker one by over a factor of two. Each PAW file was tested on a few small radicals or free ions, against all-electron X2C in PySCF in the same functional, with the coupling's operator by our own code. Each isotope below has VASP's error in a for the worst test with s-like spin, and for the worst with pure p or d spin, whose a comes from polarisation alone, where there was such a test. Those errors are percentages of the all-electron HSE06 value, and a positive one lies on the side away from zero. With p or d spin, much of r²SCAN's and PBEsol's difference from HSE06 in a is this error in the core's treatment, so b and the atoms' spins compare the functionals more fairly. The field gradients weren't tested in that way. Quadrupole couplings of B, Zn, Ga, Ge and In may be somewhat off. Searching 61 defects again, with three times the random moves, found a lower state at 7 of their 183 stable charges (4%).", "definitions": "Couplings are for H = S·A·I, with the state's whole spin S, and include the sign of the isotope's magnetic moment. The isotropic part a is the contact term. The axial part b is half of the dipolar principal value of largest size, so an axial tensor has a + 2b along its axis and a − b across it. At g = 2, 28.0 MHz splits a line by 1 mT. Vzz is the electric field gradient's principal value of largest size, and η is |Vxx − Vyy|/|Vzz|. In the methods other than HSE06, b and Vzz are from the principal values whose axes lie nearest to HSE06's. An atom's spin is the net spin, in electrons, of all the space that is nearer to it than to any other atom, so a vacancy's is shared among its neighbours. The parts by angular momentum are those within its PAW sphere, which misses much of a diffuse orbital and can take in some of a neighbour's. Places are in Å from the defect's middle. They and the axes are in the Cartesian frame of the primitive cell below. A small v is a vacancy.", "notes": ["In the search this charge was never the lowest, at any Fermi level in the gap, so it would be seen only out of equilibrium, as after light or irradiation."], "structure_in_HSE06": {"in_words": "One Sn lies on a 7-fold site of Hf, with 6 O at 2.07 to 2.33 Å. A 3-fold site of O is empty, 2.01 Å from the Sn.", "atoms_as_element_x_y_z_spin": ["Sn -0.85 0.52 -0.12 0.41", "O 0.30 2.08 -0.87 0.09", "O -2.39 1.64 0.81 0.00", "O -0.08 1.20 1.79 0.12", "O -1.58 -0.92 -1.57 0.09", "O 2.87 -0.98 0.95 0.03", "Hf 2.11 -2.18 -0.68 0.03", "O -1.99 -1.04 1.06 0.05", "Hf 1.62 0.20 2.16 0.03", "O -2.02 1.61 -1.82 0.00", "O 1.22 -1.29 -2.35 0.03", "O 0.28 -3.03 -0.78 0.02", "O 0.43 -1.38 2.67 0.01", "O 2.63 1.66 0.84 0.00"]}, "spin_on_all_atoms_by_element": {"HSE06": {"Hf": 0.1, "O": 0.49, "Sn": 0.41}, "DD-PBE0": {"Hf": 0.1, "O": 0.5, "Sn": 0.4}, "r²SCAN": {"Hf": 0.1, "O": 0.5, "Sn": 0.4}, "PBEsol": {"Hf": 0.12, "O": 0.52, "Sn": 0.36}}, "isotopes": {"¹¹⁹Sn": {"I": "1/2", "γ/2π_MHz/T": -15.966, "natural_abundance_percent": 8.59, "tests_on_radicals": {"with s-like spin": {"all_electron_a_in_HSE06_MHz": -4108, "VASP's_error_percent": {"HSE06": -2, "r²SCAN": -3, "PBEsol": 4}}, "with pure p spin": {"all_electron_a_in_HSE06_MHz": -1134, "VASP's_error_percent": {"HSE06": -9, "r²SCAN": -22, "PBEsol": 8}}, "VASP's_error_in_b_in_HSE06_percent": 0}}, "¹⁷O": {"I": "5/2", "γ/2π_MHz/T": -5.774, "Q_barn": -0.0256, "natural_abundance_percent": 0.038, "tests_on_radicals": {"with s-like spin": {"all_electron_a_in_HSE06_MHz": -275, "VASP's_error_percent": {"HSE06": 3, "r²SCAN": 15, "PBEsol": 6}}, "with pure p spin": {"all_electron_a_in_HSE06_MHz": -58.8, "VASP's_error_percent": {"HSE06": 5, "r²SCAN": 69, "PBEsol": 19}}, "VASP's_error_in_b_in_HSE06_percent": 2}}, "¹⁷⁷Hf": {"I": "7/2", "γ/2π_MHz/T": 1.728, "Q_barn": 3.37, "natural_abundance_percent": 18.6, "tests_on_radicals": {"with pure d spin": "none", "with s-like spin": {"all_electron_a_in_HSE06_MHz": 511, "VASP's_error_percent": {"HSE06": 10, "r²SCAN": 10, "PBEsol": 12}}, "VASP's_error_in_b_in_HSE06_percent": -7}}}, "about_the_shells": "No symmetry was imposed on the runs. The approximate point group has those of the crystal's operations that keep the nearby atoms within 0.07 Å (0.2 Å in a flexible network, if its bonds match), and the main spins and their couplings within 15%, in HSE06 or on a mesh if one was run. Spins and tensors are averaged over it, since the supercell and its k-point often have less symmetry than the defect. Where they split like nuclei by more than that, the group found is too low. A shell is the nuclei of one element that lie about as far from the defect's middle and whose principal values match within about 5% of the largest, by symmetry or by chance. Its values are their mean, and its place, neighbours and axis are those of one of them. Only the defect's own atoms, those with the most spin and the most strongly coupled are given, and none that lies nearly as close to the defect's image in the next cell. The values are for one frozen structure, whose spin can be gathered on fewer atoms than ESR finds. A real centre that hops or tunnels between like distortions shows their average, and one on another of the host's sites may differ.", "approximate_point_group": "C1", "shells": [{"nucleus": "¹¹⁹Sn", "count": 1, "role": "the defect's own and the one with the most spin in HSE06", "place_Å": "-0.85 0.52 -0.12", "neighbours": "6 O at 2.07 to 2.33 Å", "spin_on_each_atom": {"HSE06": 0.409, "DD-PBE0": 0.403, "r²SCAN": 0.397, "PBEsol": 0.36}, "spin_in_its_sphere_in_HSE06": {"s": 0.243, "p": 0.079, "d": 0.02, "f": 0.002}, "isotropic_a_MHz": {"HSE06": -11669, "DD-PBE0": -11584, "r²SCAN": -12010, "PBEsol": -11082}, "axial_b_MHz": {"HSE06": -179, "DD-PBE0": -175, "r²SCAN": -172, "PBEsol": -140}, "principal_values_in_HSE06_MHz": [-12026, -11495, -11486], "axis_of_b_in_HSE06": "0.72 -0.69 -0.02"}, {"nucleus": "¹⁷O", "count": 1, "place_Å": "-1.58 -0.92 -1.57", "from_the_nearest_atom_with_the_most_spin_Å": 2.18, "neighbours": "3 Hf at 2.14 to 2.21 Å and 1 Sn at 2.18 Å", "spin_on_each_atom": {"HSE06": 0.092, "DD-PBE0": 0.092, "r²SCAN": 0.091, "PBEsol": 0.094}, "spin_in_its_sphere_in_HSE06": {"s": 0.008, "p": 0.069}, "isotropic_a_MHz": {"HSE06": -67.4, "DD-PBE0": -66.4, "r²SCAN": -67.6, "PBEsol": -58.8}, "core's_part_of_a_in_HSE06_MHz": 10.8, "axial_b_MHz": {"HSE06": -13.8, "DD-PBE0": -13.9, "r²SCAN": -13.8, "PBEsol": -13.4}, "principal_values_in_HSE06_MHz": [-94.9, -53.7, -53.5], "axis_of_b_in_HSE06": "0.60 0.51 0.62", "quadrupole_coupling_eQVzz/h_MHz": {"HSE06": -2.35, "DD-PBE0": -2.35, "r²SCAN": -2.28, "PBEsol": -2.33}, "η_in_HSE06": 0.28}, {"nucleus": "¹⁷O", "count": 1, "place_Å": "-0.08 1.20 1.79", "from_the_nearest_atom_with_the_most_spin_Å": 2.17, "neighbours": "2 Hf at 2.01 to 2.07 Å and 1 Sn at 2.17 Å", "spin_on_each_atom": {"HSE06": 0.116, "DD-PBE0": 0.117, "r²SCAN": 0.116, "PBEsol": 0.117}, "spin_in_its_sphere_in_HSE06": {"s": 0.007, "p": 0.091}, "isotropic_a_MHz": {"HSE06": -58.3, "DD-PBE0": -57.1, "r²SCAN": -61.0, "PBEsol": -47.8}, "core's_part_of_a_in_HSE06_MHz": 14.8, "axial_b_MHz": {"HSE06": -18.1, "DD-PBE0": -18.1, "r²SCAN": -18.0, "PBEsol": -17.2}, "principal_values_in_HSE06_MHz": [-94.5, -40.5, -40.1], "axis_of_b_in_HSE06": "0.15 0.48 0.86", "quadrupole_coupling_eQVzz/h_MHz": {"HSE06": -2.58, "DD-PBE0": -2.58, "r²SCAN": -2.51, "PBEsol": -2.56}, "η_in_HSE06": 0.8}, {"nucleus": "¹⁷O", "count": 1, "place_Å": "0.30 2.08 -0.87", "from_the_nearest_atom_with_the_most_spin_Å": 2.07, "neighbours": "2 Hf at 2.04 to 2.12 Å and 1 Sn at 2.07 Å", "spin_on_each_atom": {"HSE06": 0.092, "DD-PBE0": 0.092, "r²SCAN": 0.092, "PBEsol": 0.092}, "spin_in_its_sphere_in_HSE06": {"s": 0.008, "p": 0.068}, "isotropic_a_MHz": {"HSE06": -66.8, "DD-PBE0": -65.9, "r²SCAN": -67.8, "PBEsol": -59.0}, "core's_part_of_a_in_HSE06_MHz": 10.5, "axial_b_MHz": {"HSE06": -13.6, "DD-PBE0": -13.7, "r²SCAN": -13.7, "PBEsol": -13.1}, "principal_values_in_HSE06_MHz": [-94.1, -53.2, -53.1], "axis_of_b_in_HSE06": "0.17 0.95 -0.26", "quadrupole_coupling_eQVzz/h_MHz": {"HSE06": -3.65, "DD-PBE0": -3.63, "r²SCAN": -3.48, "PBEsol": -3.51}, "η_in_HSE06": 0.32}, {"nucleus": "¹⁷O", "count": 1, "place_Å": "-1.99 -1.04 1.06", "from_the_nearest_atom_with_the_most_spin_Å": 2.27, "neighbours": "3 Hf at 2.12 to 2.23 Å and 1 Sn at 2.27 Å", "spin_on_each_atom": {"HSE06": 0.053, "DD-PBE0": 0.053, "r²SCAN": 0.053, "PBEsol": 0.055}, "spin_in_its_sphere_in_HSE06": {"s": 0.004, "p": 0.033}, "isotropic_a_MHz": {"HSE06": -38.4, "DD-PBE0": -37.9, "r²SCAN": -38.6, "PBEsol": -33.9}, "core's_part_of_a_in_HSE06_MHz": 5.11, "axial_b_MHz": {"HSE06": -6.91, "DD-PBE0": -6.97, "r²SCAN": -6.95, "PBEsol": -6.76}, "principal_values_in_HSE06_MHz": [-52.2, -31.6, -31.3], "axis_of_b_in_HSE06": "0.77 0.51 -0.40", "quadrupole_coupling_eQVzz/h_MHz": {"HSE06": -1.96, "DD-PBE0": -1.96, "r²SCAN": -1.99, "PBEsol": -2.02}, "η_in_HSE06": 0.28}, {"nucleus": "¹⁷⁷Hf", "count": 1, "place_Å": "1.62 0.20 2.16", "from_the_nearest_atom_with_the_most_spin_Å": 3.38, "neighbours": "6 O at 2.01 to 2.21 Å", "spin_on_each_atom": {"HSE06": 0.031, "DD-PBE0": 0.031, "r²SCAN": 0.03, "PBEsol": 0.032}, "spin_in_its_sphere_in_HSE06": {"p": 0.001, "d": 0.004}, "isotropic_a_MHz": {"HSE06": 12.2, "DD-PBE0": 12.7, "r²SCAN": 10.6, "PBEsol": 17.5}, "axial_b_MHz": {"HSE06": 1.41, "DD-PBE0": 1.43, "r²SCAN": 1.39, "PBEsol": 1.53}, "principal_values_in_HSE06_MHz": [15.0, 11.1, 10.5], "axis_of_b_in_HSE06": "0.76 0.03 0.65"}, {"nucleus": "¹⁷O", "count": 1, "place_Å": "2.87 -0.98 0.95", "from_the_nearest_atom_with_the_most_spin_Å": 4.15, "neighbours": "4 Hf at 2.10 to 2.34 Å", "spin_on_each_atom": {"HSE06": 0.029, "DD-PBE0": 0.029, "r²SCAN": 0.03, "PBEsol": 0.029}, "spin_in_its_sphere_in_HSE06": {"s": 0.001, "p": 0.01}, "isotropic_a_MHz": {"HSE06": -7.91, "DD-PBE0": -7.91, "r²SCAN": -9.3, "PBEsol": -7.56}, "core's_part_of_a_in_HSE06_MHz": 1.55, "axial_b_MHz": {"HSE06": -2.2, "DD-PBE0": -2.23, "r²SCAN": -2.6, "PBEsol": -2.0}, "principal_values_in_HSE06_MHz": [-12.3, -5.73, -5.68], "axis_of_b_in_HSE06": "0.89 -0.29 0.34", "quadrupole_coupling_eQVzz/h_MHz": {"HSE06": -1.12, "DD-PBE0": -1.13, "r²SCAN": -1.22, "PBEsol": -1.08}, "η_in_HSE06": 0.38}, {"nucleus": "¹⁷O", "count": 1, "place_Å": "1.22 -1.29 -2.35", "from_the_nearest_atom_with_the_most_spin_Å": 3.54, "neighbours": "3 Hf at 2.06 to 2.09 Å", "spin_on_each_atom": {"HSE06": 0.029, "DD-PBE0": 0.029, "r²SCAN": 0.03, "PBEsol": 0.027}, "spin_in_its_sphere_in_HSE06": {"s": 0.001, "p": 0.01}, "isotropic_a_MHz": {"HSE06": -7.37, "DD-PBE0": -7.29, "r²SCAN": -8.88, "PBEsol": -6.25}, "core's_part_of_a_in_HSE06_MHz": 1.56, "axial_b_MHz": {"HSE06": -2.16, "DD-PBE0": -2.17, "r²SCAN": -2.57, "PBEsol": -1.86}, "principal_values_in_HSE06_MHz": [-11.7, -5.23, -5.2], "axis_of_b_in_HSE06": "-0.31 0.56 0.76", "quadrupole_coupling_eQVzz/h_MHz": {"HSE06": 0.85, "DD-PBE0": 0.86, "r²SCAN": 0.9, "PBEsol": 0.89}, "η_in_HSE06": 0.96}], "agreement_between_methods": {"about": "Each is against HSE06. The overlap is 1 − Σ|s − s′|/Σ(|s| + |s′|) over all atoms, and is 1 where their spins are the same. The counts and the mean are over the shells above that have a principal value of 5 MHz or more in HSE06, and the mean is of the changes' sizes, in the principal value whose axis lies nearest to that of HSE06's largest. DD-PBE0 has nearly HSE06's share of exact exchange in this host, so their agreement is little test.", "DD-PBE0": {"overlap_of_the_atoms'_spins": 0.99, "shells_with_the_same_sign_of_a": "8 of 8", "same_strongest_shell": true, "mean_change_in_the_largest_principal_value_percent": 1}, "r²SCAN": {"overlap_of_the_atoms'_spins": 0.98, "shells_with_the_same_sign_of_a": "8 of 8", "same_strongest_shell": true, "mean_change_in_the_largest_principal_value_percent": 7}, "PBEsol": {"overlap_of_the_atoms'_spins": 0.95, "shells_with_the_same_sign_of_a": "8 of 8", "same_strongest_shell": true, "mean_change_in_the_largest_principal_value_percent": 13}}, "host_crystal": {"space_group": "P2_1/c", "primitive_cell_Å": ["5.1136 0.0000 -0.0068", "0.0000 5.1816 0.0000", "-0.8647 0.0000 5.2237"], "supercell_matrix": [[-1, 2, -1], [1, 2, 1], [2, -1, -1]], "nearest_image_Å": 12.4}, "run_times": ["a rough start in PBEsol or PBEsol+U, an HSE06 relaxation, and the couplings in HSE06 and then in the three other methods, in VASP (143 atoms): 10,471 s on 16 vCPUs (AMD EPYC)."]}